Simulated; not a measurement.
{"formula": "Li2CaRuCl8", "space_group": "P-1", "property": "Bader charges", "method": {"name": "r²SCAN+rVV10, with Bader's analysis of the density", "program": "our DFT code", "known_error": "In our tests on over 100 crystals, our DFT code's and VASP's mean charges of an element differed by 0.01 e in the median, and by about 0.3 e at most, in perchlorates, where our DFT code's match a calculation with all the electrons."}, "notes": ["Sites are numbered by element in the order of the structure's list, and are given only where an element's atoms differ by 0.05 e or more.", "A Bader charge is not an oxidation state: in a salt it's usually smaller, and in an alloy it also counts how the atoms share the space.", "Our own script averages the atoms' charges, and gives any maximum of the density on a bond between two like atoms of a non-metal or metalloid to those atoms.", "The remaining notes are on the crystal's structure and ground state.", "Without a U, the gap in r²SCAN+rVV10 of a compound with moments on an open d shell can be several times too narrow.", "r²SCAN+rVV10 can choose the wrong magnetic order, or give one to a crystal that really has none."], "caution": "The crystal's structure or ground state is in some doubt; see the notes after the results.", "structure": {"cell": {"a": 6.22, "b": 6.309, "c": 7.736, "alpha": 69.71, "beta": 87.72, "gamma": 77.86}, "sites": [["Li", "2i", 0.456, 0.3318, 0.191], ["Ca", "1a", 0, 0, 0], ["Ru", "1b", 0, 0, 0.5], ["Cl", "2i", 0.0852, 0.2582, 0.2114], ["Cl", "2i", 0.1323, 0.2157, 0.6506], ["Cl", "2i", 0.3429, 0.7696, 0.5228], ["Cl", "2i", 0.4043, 0.7336, 0.0727]], "relaxed_in": "r²SCAN+rVV10", "starting_structure": "a calculated one from the Alexandria database"}, "values": {"mean_charges_e": {"Li": 0.9, "Ca": 1.61, "Ru": 1.42, "Cl": -0.6}, "charges_of_unlike_sites_e": {"Cl1": -0.6, "Cl2": -0.52, "Cl3": -0.47, "Cl4": -0.84}, "mean_basin_volumes_Å3": {"Li": 3.7, "Ca": 13.4, "Ru": 12.5, "Cl": 30.6}}, "ground_state": {"method": "r²SCAN+rVV10", "program": "our DFT code", "energy_above_hull_meV_per_atom": 49, "magnetic_order": "antiferromagnetic"}, "notes_on_the_results": {"notes": ["The remaining notes are on the crystal's structure and ground state.", "The ground state leaves out spin–orbit coupling, which is strong on Ru, and can change or remove the moments, and with them the order and any gap."]}, "run_times": {"this_property": ["Our DFT code, r²SCAN+rVV10 single point with Bader charges (24 atoms, 72 k-points, spin-polarised): 45 s on 16 vCPUs (AMD EPYC)."]}}